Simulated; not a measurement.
{"formula": "BiBr3", "space_group": "C2/m", "property": "lattice thermal conductivity", "of": {"temperature_K": 600}, "method": {"name": "the phonons' Boltzmann equation with three-phonon, four-phonon and isotope scattering, and wave-like tunnelling between branches, on forces from r²SCAN+rVV10", "program": "The DFT code, phono3py 4.13 and FourPhonon 1.3, with our own scripts for the force constants", "known_error": "In our tests near 300 K, some in PBEsol, crystals that were too anharmonic for this method or had imaginary modes came out at 0.3 to 4 times the measured value."}, "notes": ["An element's sites are numbered in the order in which the structure lists them.", "Wavevectors q are in the reciprocal axes of the conventional cell. After ≡ comes the shortest equivalent one.", "The vibrations are calculated without spin–orbit coupling, which can shift them with such heavy atoms.", "The remaining notes are on the crystal's structure and ground state.", "Without spin–orbit coupling, the gap in r²SCAN+rVV10 of a compound of Pb, Bi or Po can be far wider than the real one, as it is in PbTe and Bi₂Te₃.", "With spin–orbit coupling a gap in r²SCAN+rVV10 is usually too narrow, so it needn't be nearer the real one than the gap without."], "caution": "Some of these results are doubtful; see the notes after them.", "values": {"conductivity_W_per_m_K": null}, "structure": {"cell": {"a": 7.133, "b": 12.35, "c": 6.825, "beta": 110.19}, "sites": [["Bi", "4g", 0, 0.1664, 0], ["Br", "4i", 0.2428, 0, 0.2622], ["Br", "8j", 0.2463, 0.1697, 0.7439]], "relaxed_in": "r²SCAN+rVV10", "starting_structure": "a calculated one from the Materials Project"}, "ground_state": {"method": "r²SCAN+rVV10", "program": "dft", "energy_above_hull_meV_per_atom": 0, "magnetic_order": "none"}, "notes_on_the_results": {"notes": ["The conductivity isn't settled, since in displacements as large as thermal motion's at 600 K the cubic forces are 32.6% of the harmonic ones, and we trust force constants of the lattice at rest only up to 30%. The fitted force constants give no imaginary phonon.", "Its phonons' widths are on average 14.5% of their frequencies, where we trust this perturbation theory only up to 8%. Without four-phonon scattering, whose calculated rates are unsure once they are so high, the mean width would be 8.3%. Much of the heat would pass by tunnelling between modes, which this method overestimates in a crystal of weakly bound layers, chains or molecules. The solution itself came to 0.30 W/(m K), as a mean over directions. That and the figures below may be far off, and count as no values. In our tests, crystals that were too anharmonic mostly came out at 0.4 to 0.9 times their measured conductivities, but CuI at 4 times. The force constants were fitted to the forces in 178 randomly displaced supercells, with Born charges found by perturbation theory with r²SCAN.", "By direction, the solution came to 0.35 W/(m K) along a, 0.34 along b and 0.23 along c, and its principal values are 0.22, 0.34 and 0.35. The lowest lies along the normal to a and b. The lowest isn't settled, since much of it is tunnelling between modes, which this method overestimates across weakly bound layers or chains.", "The heat capacity is 1.17 MJ/(m³ K). In displacements as large as classical thermal motion's, the cubic forces are 33% of the harmonic ones. The strongest bonds set that figure, which says little of a loosely held atom. Over all the modes, most of which carry little heat, the phonons' widths are on average 14.5% of their frequencies, and would be 8.3% without four-phonon scattering. Four-phonon collisions make 33% of the scattering of those that carry the heat.", "Half of the heat is carried by phonons below 21 cm⁻¹, and nine tenths below 133, in a spectrum that reaches 188 and whose widest gap runs from 76 to 95. Half is carried by free paths of over 2.3 nm, in modes that hold 2.4% of the heat capacity. Half is carried by phonons that are faster than 0.98 km/s, and half by those that live longer than 2.4 ps. These medians follow whichever modes still carry the heat, so more scattering can raise them.", "By frequency, in steps of 20 cm⁻¹ from zero, the shares of the heat are 46, 27, 9, 2, 0, 4, 3 and 5%, with 4% above 160. By branch, counted from the lowest at each wavevector, the first 6 carry 20, 23, 23, 5, 2 and 2%, and the other 18 together 25%.", "These are the 8 modes with the largest shares of the heat on this mesh of 1,210 wavevectors, each with its number of equivalent wavevectors, its frequency, speed and lifetime, and their joint share: branch 3 at q = (0, 1/5, 0), ×2, 11 cm⁻¹, 2.0 km/s, 12 ps, 1.8%; branch 3 at q = (1/11, 0, 0), ×2, 9 cm⁻¹, 2.0 km/s, 15 ps, 1.5%; branch 3 at q = (1/11, 1/5, 0), ×4, 14 cm⁻¹, 1.9 km/s, 7.8 ps, 1.5%; branch 3 at q = (0, 0, 1/11), ×2, 9 cm⁻¹, 1.9 km/s, 14 ps, 1.4%; branch 2 at q = (0, 1/5, 1/11), ×4, 9 cm⁻¹, 1.2 km/s, 16 ps, 1.2%; branch 3 at q = (0, 1/5, 1/11), ×4, 13 cm⁻¹, 1.8 km/s, 6.4 ps, 1.1%; branch 2 at q = (1/11, 0, 0), ×2, 5 cm⁻¹, 1.1 km/s, 34 ps, 1.1%; branch 3 at q = (1/11, 0, −1/11), ×2, 10 cm⁻¹, 1.9 km/s, 10 ps, 1.1%. The modes nearest Γ also stand for the longer waves that the mesh misses, so their shares, and those of the lowest frequencies, depend on the mesh. The four-phonon rates are sampled at random, so the lifetime and share of a mode that is scattered mostly that way can be far off.", "It would be 28% higher without four-phonon scattering, the same with one isotope of each element, and the same by relaxation times, which treat every collision as resisting the flow. Tunnelling between modes gives 52% of it, or 0.16 W/(m K), which is left out of the shares of the heat above. Our own correction for the longest sound waves, which phono3py's mesh samples poorly, gives 4% of the conductivity. In grains of 100 nm, whose walls scatter every phonon, it is 0.29 W/(m K), or 97% as much. That includes 0.16 W/(m K) of tunnelling, which was calculated again with the walls' scattering added to the modes' widths. Of the heat in those grains, tunnelling aside, half is carried below 22 cm⁻¹ and nine tenths below 138, and the lowest three branches carry 65%. Tunnelling isn't calculated again for the mean values without four-phonon scattering and with one isotope of each element, but is held at 0.16 W/(m K).", "By the fitted force constants, the lowest optical mode at Γ is 35 cm⁻¹, with 57% of its kinetic energy on Bi and 43% on Br (33% on Br2 and 10% on Br1); and the lowest mode of the waves that double the cell, at the zone-boundary point q = (1, 0, 0) ≡ (0, 1, 0), is 12 cm⁻¹, with 63% of its kinetic energy on Br (58% on Br2) and 37% on Bi. Under 40 cm⁻¹ the fit can be off by tens of cm⁻¹, and can hide a weak instability. A mode can be low because its atoms are heavy, so these shares needn't show which atom is held most loosely.", "At 600 K its phonons are strongly damped. Heat then also shifts their frequencies, which is left out, and can change the value by a third or more.", "A separate calculation of its harmonic spectrum, by frozen waves, found no imaginary mode at its own wavevectors."]}, "run_times": {"this_property": ["Drawing of randomly displaced supercells: 1 s on 4 vCPUs (Intel Xeon).", "r²SCAN+rVV10 single point, 56 runs: from 6 s (40 atoms, 4 k-points) to 14 s (40 atoms, 9 k-points) on 16 vCPUs (AMD EPYC), summing to 8.3 min.", "r²SCAN+rVV10 single point, 126 runs: from 9 s (24 atoms, 2 k-points) to 22 s (32 atoms, 4 k-points) on 4 vCPUs (AMD EPYC), summing to 31 min.", "r²SCAN DFPT permittivity and Born charges with their ground state (8 atoms, 36 k-points, further k-points of its own for the field's response): 13 s on 16 vCPUs (AMD EPYC).", "phono3py and FourPhonon, phonon Boltzmann transport with three-phonon scattering and randomly sampled four-phonon processes, after a fit of force constants to given forces (8 atoms, 1,210 three-phonon q-points): 7.8 min on 16 vCPUs (AMD EPYC).", "Together these used 6.4 vCPU-hours."]}}